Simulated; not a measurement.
{"formula": "Ca2RhPtZn", "space_group": "Imm2", "property": "orbital make-up of the electronic states", "method": {"name": "r²SCAN, with Löwdin's projections of the states", "program": "our DFT code", "known_error": "In our tests on 61 crystals, our DFT code and VASP agreed within 0.05 eV on a centre and 1 point on a share nine times in ten, but another choice of orbitals often changes a share by 10 to 60% of itself, and typically moves a centre by 0.1 eV, or by 0.3 for an early metal's d and 0.7 for a metal's p."}, "notes": ["Our DFT code projects the states on free atoms' orbitals, made orthogonal by Löwdin's method, and our own script averages over energy, so counts and shares are approximate.", "A shell's centre is the mean energy of the middle 80% of its filled states, over all its element's atoms, and its marks are the means around their 10% and 90% points. Its count includes its share of the bonds, so a formally empty shell has one too.", "In our tests against measurement (in arXiv:1505.05245 and arXiv:2007.11150), r²SCAN put the d states of Zn and Cd 1.6 to 3.2 eV too high.", "Energies are from the Fermi level, and states are counted down to −12 eV, or −17 for Zn 3d. A shell may have gaps between its marks, so its centre is a mean and needn't be a level. Weight in a distant band can pull a mark far out, and the centre too.", "Densities of states are of both spins, and are converged to about 5%, except beside narrow peaks and in dips. Those at the Fermi level are averaged over about 0.1 eV, so beside a steep edge they take in its tail.", "The empty d shell of Ca is projected on for the shares, and not for the counts.", "The d shell of Ca is wide enough to take in part of the neighbours' states, so its weight at the Fermi level can be too high.", "These states are calculated without spin–orbit coupling, which would split Pt 5d."], "caution": "Some of these results are doubtful; see the notes after them.", "values": {"filled_shells": {"Rh 4d": {"electrons_per_atom": 8.9, "centre_eV": -1.85, "lower_mark_eV": -3.5, "upper_mark_eV": -0.9}, "Pt 5d": {"electrons_per_atom": 9.4, "centre_eV": -3.11, "lower_mark_eV": -4.0, "upper_mark_eV": -1.7}, "Zn 3d": {"electrons_per_atom": 10.0, "centre_eV": -7.14, "lower_mark_eV": -7.3, "upper_mark_eV": -6.9}}, "states_at_the_fermi_level_per_eV_per_atom": 0.34, "mean_states_per_eV_per_atom_in_ranges_from_the_fermi_level": {"−1.5 to 0 eV": 0.65, "−0.3 to 0 eV": 0.34, "0 to 0.3 eV": 0.35, "0 to 1.5 eV": 0.44}, "shares_at_the_fermi_level_percent": {"Ca 3d": 23, "Rh 4d": 23, "Pt 5d": 9, "Zn 3d": 1, "the rest": 45}, "states_at_the_fermi_level_per_eV_per_atom_of_its_element": {"Ca 3d": 0.2, "Rh 4d": 0.39, "Pt 5d": 0.15, "Zn 3d": 0.012}}, "structure": {"cell": {"a": 4.125, "b": 8.666, "c": 5.723}, "sites": [["Ca", "4d", 0, 0.2987, 0], ["Rh", "2a", 0, 0, 0.2629], ["Pt", "2a", 0, 0, 0.7347], ["Zn", "2b", 0, 0.5, 0.5088]], "relaxed_in": "r²SCAN", "starting_structure": "a calculated one from the Open Quantum Materials Database"}, "ground_state": {"method": "r²SCAN", "program": "our DFT code", "energy_above_hull_meV_per_atom": 0, "magnetic_order": "none"}, "notes_on_the_results": {"notes": ["Within 1.5 eV of the Fermi level the density of states, per eV and atom and averaged over about 0.1 eV, is highest (1.19) at the lower end of that range. Within 1.5 eV of the Fermi level it is lowest (0.33) at −0.20 eV.", "The rest of the states lies in shells that aren't named, such as most elements' outer s, or in no orbital, as between the atoms. At the Fermi level it is so large that the named shells are a poor description. Most metals' empty p shells aren't projected on, so their neighbours' counts and shares take in part of that weight."]}, "run_times": {"this_property": ["Our DFT code, r²SCAN single point with density of states, 2 runs (5 atoms, 11×11×11 k-mesh, 20×20×20 k-mesh for the density of states): 66 to 79 s each on 16 vCPUs (AMD EPYC).", "Of these, the runs added for the analysis of the shells (methods run: r²SCAN) used 21 vCPU-minutes.", "Of these, the runs added for the analysis of the Fermi level (methods run: r²SCAN) used 18 vCPU-minutes.", "A calculation may also rest on runs that weren't added for it."]}}